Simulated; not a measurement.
{"formula": "Nb6Mo5Co", "space_group": "Immm", "property": "orbital make-up of the electronic states", "method": {"name": "r²SCAN, with Löwdin's projections of the states", "program": "our DFT code", "known_error": "In our tests on 61 crystals, our DFT code and VASP agreed within 0.05 eV on a centre and 1 point on a share nine times in ten, but another choice of orbitals often changes a share by 10 to 60% of itself, and typically moves a centre by 0.1 eV, or by 0.3 for an early metal's d and 0.7 for a metal's p."}, "notes": ["Our DFT code projects the states on free atoms' orbitals, made orthogonal by Löwdin's method, and our own script averages over energy, so counts and shares are approximate.", "A shell's centre is the mean energy of the middle 80% of its filled states, over all its element's atoms, and its marks are the means around their 10% and 90% points. Its count includes its share of the bonds, so a formally empty shell has one too.", "Energies are from the Fermi level, and states are counted down to −12 eV, or −17 for Nb 4d and Mo 4d. A shell may have gaps between its marks, so its centre is a mean and needn't be a level. Weight in a distant band can pull a mark far out, and the centre too.", "Densities of states are of both spins, and are converged to about 5%, except beside narrow peaks and in dips. Those at the Fermi level are averaged over about 0.1 eV, so beside a steep edge they take in its tail.", "The rest of the states lies in shells that aren't named, such as most elements' outer s, or in no orbital, as between the atoms. Most metals' empty p shells aren't projected on, so their neighbours' counts and shares take in part of that weight.", "The remaining notes are on the crystal's structure and ground state.", "r²SCAN puts the magnetic metals Cr, Fe and Co too low in energy beside many of their compounds, so one that has been made can seem unstable, most of all where that element is among its competing phases.", "r²SCAN can give a metal moments that are too large, or that the real one lacks, and can choose the wrong order."], "values": {"filled_shells": {"Nb 4d": {"electrons_per_atom": 4.2, "centre_eV": -2.27, "lower_mark_eV": -4.0, "upper_mark_eV": -0.7}, "Mo 4d": {"electrons_per_atom": 5.3, "centre_eV": -2.12, "lower_mark_eV": -3.9, "upper_mark_eV": -0.6}, "Co 3d": {"electrons_per_atom": 7.7, "centre_eV": -2.36, "lower_mark_eV": -3.8, "upper_mark_eV": -0.9}}, "states_at_the_fermi_level_per_eV_per_atom": 0.61, "mean_states_per_eV_per_atom_in_ranges_from_the_fermi_level": {"−1.5 to 0 eV": 1.17, "−0.3 to 0 eV": 0.65, "0 to 0.3 eV": 0.62, "0 to 1.5 eV": 0.6}, "shares_at_the_fermi_level_percent": {"Mo 4d": 42, "Nb 4d": 34, "Co 3d": 8, "the rest": 15}, "states_at_the_fermi_level_per_eV_per_atom_of_its_element": {"Nb 4d": 0.42, "Mo 4d": 0.62, "Co 3d": 0.59}}, "structure": {"cell": {"a": 4.515, "b": 6.394, "c": 13.597}, "sites": [["Nb", "4g", 0, 0.2502, 0], ["Nb", "8l", 0, 0.2498, 0.3341], ["Mo", "2b", 0, 0.5, 0.5], ["Mo", "4i", 0, 0, 0.1671], ["Mo", "4j", 0.5, 0, 0.3365], ["Co", "2c", 0.5, 0.5, 0]], "relaxed_in": "r²SCAN", "starting_structure": "a calculated one from the Alexandria database"}, "ground_state": {"method": "r²SCAN", "program": "our DFT code", "energy_above_hull_meV_per_atom": 28, "magnetic_order": "antiferromagnetic"}, "notes_on_the_results": {"notes": ["Within 1.5 eV of the Fermi level the density of states, per eV and atom and averaged over about 0.1 eV, is highest (1.62) at −0.95 eV. Within 1.5 eV of the Fermi level it is lowest (0.38) at +0.70 eV."]}, "run_times": {"this_property": ["Our DFT code, r²SCAN single point with density of states (24 atoms, 144 k-points, 1,152-point k-mesh for the density of states, spin-polarised): 3.9 min on 16 vCPUs (AMD EPYC)."]}}